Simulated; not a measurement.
{"formula": "TiFeRhAl", "space_group": "F-43m", "property": "point defect", "of": {"defect": "Ti vacancy"}, "method": {"name": "DD-RSH-CAM supercell at one k-point, with the atoms held where r²SCAN left them after a search in PBEsol, and corrected for its size", "program": "VASP 6.6.1, with our DFT code for the band gap and the permittivities, and pydefect 0.10.1 for the correction"}, "notes": ["VASP then ran DD-RSH-CAM on three of the defect's structures and on the perfect cell, with the atoms held. Those are the states that were stable in r²SCAN or might become so, and the hybrid hasn't tested any other charge. The valence-band top is the perfect cell's highest level, moved by r²SCAN's step from its k-point to the true top, and the gap of 1.3 eV is DD-RSH-CAM's by our DFT code. DD-RSH-CAM's share of exact exchange falls from 100% at short range to 3% at long range, which is the inverse of the crystal's electronic permittivity, and is half way between at 0.3 Å. Where a band edge is made of d levels whose shell isn't full, DD-RSH-CAM's gap can be far too wide: by 1 to 3 eV in the monoxides from MnO to NiO (Liu et al., 2020, J. Phys.: Condens. Matter 32, 015502). In our tests it is 0.7 eV too wide in TiO₂, whose shell is empty, and in LiCoO₂, whose cobalt has no moment, it is 6.5 eV where HSE06 gives 4.2.", "This method has missed carriers that trap themselves on low-spin Co in its oxides, so it may miss one on Fe and Rh here, and a level near a band edge may in truth be deeper.", "The remaining notes are on the crystal's structure and ground state.", "In an intermetallic compound, boride, carbide or silicide of a transition metal, the gap in r²SCAN can be too wide as well as too narrow."], "caution": "Some of these results are doubtful; see the notes after them.", "structure": {"cell": {"a": 5.924}, "sites": [["Ti", "4a", 0, 0, 0], ["Fe", "4c", 0.25, 0.25, 0.25], ["Rh", "4d", 0.75, 0.75, 0.75], ["Al", "4b", 0.5, 0.5, 0.5]], "relaxed_in": "r²SCAN", "starting_structure": "a calculated one from the Open Quantum Materials Database"}, "values": {"host_band_gap_eV": 1.31, "stable_charges": null, "transition_levels": [{"charges": "0/-2", "above_valence_band_eV": null, "below_conduction_band_eV": null}]}, "ground_state": {"method": "r²SCAN", "program": "our DFT code", "energy_above_hull_meV_per_atom": 0, "magnetic_order": "none"}, "notes_on_the_results": {"notes": ["Charges from +2 to −2 were calculated, in a supercell of 64 atoms whose images lie 10.3 Å apart. There, at one mean-value k-point, away from Γ, VASP relaxed 16 defect structures with PBEsol, and then, with r²SCAN, the best at each charge that the defect held. A relaxation stops, often at its first step in the second functional, once it is predicted to gain under 4 meV more in the first or 8 meV in the second, and that gain is counted. One that runs out of steps may have up to 50 meV left. The size correction (after Kumagai and Oba) uses a static permittivity of 54. Across a direct gap of only 0.40 eV that permittivity may be too large, and so the correction too small.", "The study in r²SCAN has these doubts. The charge 0 may be stable, since it gives way only to a state with a further hole in a wide orbital, which so small a cell favours. So its energy and levels aren't settled. That charge may be the lowest in mid-gap, so the energy there isn't settled. A charge of −1 may be stable too, since there is only a bound on its energy. The hybrid ran only on its structures, so a level beside a charge of 0 isn't settled here either.", "As the Fermi level rises through the gap, the defect's charge seems to go from 0 to −2. (0/−2) isn't settled: at a charge of −1, its hole might trap itself in so polar a crystal, and no distortion that would trap it was calculated. The charge of 0 may not be stable at all, since the state at a charge of −1 may lie lower. No positive state was found to be stable in the gap.", "Counting from the valence-band top, the study from r²SCAN's energies, in HSE06's gap of 1.3 eV, has (+1/−2) unsettled at 0.73 eV. Not all of that study's levels are settled.", "At a charge of 0, its 4 nearest Fe (at first 2.57 Å away) move by under 0.05 Å on average, its 4 nearest Rh (at first 2.57 Å away) move about 0.05 Å inwards, and its 6 nearest Al (at first 2.96 Å away) move by under 0.05 Å on average. At a charge of −2, its 4 nearest Fe (at first 2.57 Å away) move by under 0.05 Å on average, its 4 nearest Rh (at first 2.57 Å away) move about 0.05 Å inwards, and its 6 nearest Al (at first 2.96 Å away) move about 0.05 Å inwards.", "In DD-RSH-CAM some of the charge is in a band at a charge of +1, so that state is left out.", "At a charge of −2, DD-RSH-CAM leaves a force of 0.7 eV/Å, net of any in the perfect cell, on an atom, so that state might gain up to some tenths of an eV by relaxing. At a charge of 0 a carrier has a wide orbital, which in so small a cell gains up to 0.06 eV too much by exchange with itself, so it may be bound that much less.", "These further numbers aren't settled. A state at a charge of +1 isn't counted, since some of the charge is in a band. If it is counted, then by DD-RSH-CAM's own states, at +1, 0 and −2, the charge is +1 throughout the gap. The energy of so spread a hole depends on the cell. At its one k-point, the perfect crystal's highest filled level lies 0.29 eV below the valence-band top, and the hole gains up to 0.06 eV by exchange with itself."], "on_the_method": {"known_error": "This sort of defect wasn't checked systematically, but donors' levels deeper than 0.1 eV were 0.4 eV from measured ones on average, and anion vacancies' 0.2 eV."}}, "run_times": {"this_property": ["Our DFT code, r²SCAN DFPT permittivity and Born charges with their ground state (4 atoms, 9×9×9 k-mesh, 14×14×14 k-mesh for the density and further k-points of its own for the field's response): 60 s on 4 vCPUs (AMD EPYC).", "Our DFT code, RPA@r²SCAN dielectric matrix at one q-point with its ground state (4 atoms, 2×2×2 k-mesh, 467 empty bands, 150 eV screening cutoff): 4 s on 4 vCPUs (Intel Xeon).", "Our DFT code, DD-RSH-CAM single point (4 atoms, 7×7×7 k-mesh): 32 s on 16 vCPUs (Intel Xeon).", "Our DFT code, DD-RSH-CAM's screened stand-in single point with band energies (4 atoms, 7×7×7 k-mesh, bands at 3 k-points): 44 s on 16 vCPUs (Intel Xeon).", "Our DFT code, r²SCAN single point (4 atoms, 6×6×6 k-mesh): 3 s on 4 vCPUs (AMD EPYC).", "Our DFT code, HSE06 single point with band energies (4 atoms, 7×7×7 k-mesh, bands at 3 k-points): 51 s on 16 vCPUs (Intel Xeon).", "Our DFT code, r²SCAN single point with band energies (4 atoms, 7×7×7 k-mesh, bands at 4 k-points): 7 s on 4 vCPUs (Intel Xeon).", "Our DFT code, r²SCAN DFPT Γ-point phonons, permittivity and Born charges with their ground state (4 atoms, 9×9×9 k-mesh, 14×14×14 k-mesh for the density and further k-points of its own for the field's response): 73 s on 4 vCPUs (AMD EPYC).", "pydefect, finite-size charge corrections, 19 runs: 2 to 3 s each on 4 vCPUs, summing to 43 s.", "Its runs, timed or not, include those on the perfect crystal, and the semilocal search for the defect's structures."]}}